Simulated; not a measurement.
{"formula": "WMnRhIr", "space_group": "Pmmm", "property": "plasma frequency and Fermi velocity", "method": {"name": "r²SCAN", "program": "The DFT code and BoltzTraP2 26.3.1", "known_error": "In our tests on 28 metals, its plasma frequencies missed the measured ones by 13% in the median and were mostly too high, most of all in the magnets Fe and FeSn, at 1.7 and 2.6 times the measured."}, "notes": ["BoltzTraP2 interpolated the bands from 559 irreducible k-points. The sums over the Fermi surface are at 300 K, without spin–orbit coupling. The plasma frequency is Drude's, unscreened. All electrons are taken to have one mean free path λ, which isn't calculated. Correlations that make electrons heavier are left out.", "These are the figures of the magnetic order that is given, and can change much with that order.", "The remaining notes are on the crystal's structure and ground state.", "r²SCAN can give a metal moments that are too large, or that the real one lacks, and can choose the wrong order."], "structure": {"cell": {"a": 3.76, "b": 3.858, "c": 3.868}, "sites": [["W", "1a", 0, 0, 0], ["Mn", "1g", 0, 0.5, 0.5], ["Rh", "1d", 0.5, 0, 0.5], ["Ir", "1f", 0.5, 0.5, 0]], "relaxed_in": "r²SCAN", "starting_structure": "a calculated one from the Alexandria database"}, "values": {"plasma_frequency_eV": 5.51, "rms_fermi_velocity_1e5_m_per_s": 4.36, "resistivity_times_mean_free_path_1e-16_ohm_m2": 8.3, "lowest_plasma_frequency_eV": 5.35, "highest_plasma_frequency_eV": 5.76, "resistivity_times_mean_free_path_along_best_axis_1e-16_ohm_m2": 7.58, "resistivity_times_mean_free_path_along_worst_axis_1e-16_ohm_m2": 8.91, "spin_polarisation_of_current_percent": -34}, "ground_state": {"method": "r²SCAN", "program": "dft", "energy_above_hull_meV_per_atom": 138, "magnetic_order": "ferrimagnetic"}, "notes_on_the_results": {"notes": ["The plasma frequency is 5.76 eV along a, 5.42 along c and 5.35 along b, with a root mean square of 5.51.", "The resistivity times λ is 7.58 × 10⁻¹⁶ Ω m² along c, 8.52 along a and 8.91 along b, with a harmonic mean of 8.30.", "The mean plasma frequency is 3.16 eV for the majority spin and 4.52 eV for the minority spin, which add in squares. In these sums the two spins have 0.42 and 0.44 states per eV and atom, with root-mean-square velocities of 3.57 and 5.02 × 10⁵ m/s. With one relaxation time, the current's spin polarisation is 34%, in favour of the minority spin."]}, "run_times": {"this_property": ["r²SCAN single point with band energies, 3 runs (4 atoms, 3,744 k-points, spin-polarised): from 17 s (bands at 320 k-points) to 25 s (bands at 559 k-points) on 16 vCPUs (Intel Xeon), summing to 62 s.", "BoltzTraP2, band interpolation and Boltzmann transport, 2 runs (4 atoms, 14 bands): 18 s (225 irreducible k-points) and 19 s (559 irreducible k-points) on 4 vCPUs (AMD EPYC).", "Together these used 19 vCPU-minutes."]}}